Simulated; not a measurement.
{"formula": "RbBrCl", "space_group": "I4/mmm", "property": "effective masses", "method": {"name": "r²SCAN+rVV10 without spin–orbit coupling or phonons, as the bare bands' conductivity masses, averaged over each edge's carriers at 300 K", "program": "The DFT code and BoltzTraP2 26.3.1", "known_error": "In our tests against HSE06 with spin–orbit coupling, r²SCAN's mean masses were 8% off for the electrons of 12 semiconductors and 13% off for the holes of nine, which were mostly too light."}, "notes": ["A carrier's mass is the harmonic mean over directions.", "The distance to the next band is the least at one k-point, among the states within 0.1 eV of the edge.", "Coordinates of k are in the reciprocal axes of the conventional cell.", "The remaining notes are on the crystal's structure and ground state.", "The gap of a halide in r²SCAN+rVV10 is typically 25 to 35% too narrow, by our tests."], "structure": {"cell": {"a": 4.467, "c": 21.244}, "sites": [["Rb", "4e", 0, 0, 0.1557], ["Br", "4e", 0, 0, 0.4426], ["Cl", "4e", 0, 0, 0.3097]], "relaxed_in": "r²SCAN+rVV10", "starting_structure": "a calculated one from the Alexandria database"}, "values": {"electron_mass_mₑ": 1.5, "electron_masses_by_direction_mₑ": {"in the ab plane": 6.3, "along c": 0.58}, "electron_density_of_states_mass_mₑ": 2.3, "effective_density_of_conduction_states_at_300_K_per_cm3": 8.7e+19, "conduction_bottom_at": "zone-boundary point k = (0, 0, 1)", "distance_to_the_next_conduction_band_eV": 2.35, "hole_mass_mₑ": 2.4, "hole_masses_by_direction_mₑ": {"in the ab plane": 5.7, "along c": 1.1}, "hole_density_of_states_mass_mₑ": 11, "effective_density_of_valence_states_at_300_K_per_cm3": 8.9e+20, "valence_top_at": "near k = (0.18, 0.01, 1)", "distance_to_the_next_valence_band_eV": 0.0}, "ground_state": {"method": "r²SCAN+rVV10", "program": "dft", "energy_above_hull_meV_per_atom": 21, "magnetic_order": "none"}, "notes_on_the_results": {"notes": ["The valence band comes within 0.02 eV of its top at the zone-boundary point k = (0, 0, 1) too.", "The remaining notes are on the crystal's structure and ground state.", "The crystal's relaxation began in space group C2/m with 6 atoms in the primitive cell, and ended within 0.03 Å of the higher symmetry of space group I4/mmm."]}, "run_times": {"this_property": ["r²SCAN+rVV10 single point with band energies, 3 runs (6 atoms, 48 k-points): from 7 s (bands at 42 k-points) to 11 s (bands at 70 k-points) on 4 vCPUs (Intel Xeon), summing to 25 s.", "r²SCAN+rVV10 single point with band energies, 4 runs (6 atoms, 48 k-points): from 7 s (bands at 277 k-points) to 12 s (bands at 320 k-points) on 16 vCPUs (Intel Xeon), summing to 38 s.", "BoltzTraP2, band interpolation and Boltzmann transport (6 atoms, 6 bands, 623 irreducible k-points): 34 s on 4 vCPUs (AMD EPYC).", "Together these used 14 vCPU-minutes."]}}